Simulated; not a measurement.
{"fragment": "MoO2Cl2", "formula": "MoO2Cl2", "covered_by": "Mo*, 24 in the cell, or 19.4 a nm²", "face": "tetragonal MoSi₂(112)", "about": "Part of a network of reactions for the thermal atomic layer deposition of MoSi2 on itself. The slab was cut from the crystal at rev-vdW-DF2's lattice (a = 3.215, c = 7.867 Å), and is 8.3 Å thick, with its lowest 57% of atoms held and Si outermost. In rev-vdW-DF2 it had the lowest surface energy of 19 endings of 9 low-index faces that aren't polar, each in its smallest cell, at chemical potentials midway between those of the film's equilibria with its two neighbouring solids. In rev-vdW-DF2's tests of this slab with Cl, CO and an adatom, a finer k-mesh than the energies' moved an energy of adsorption by up to 0.02 eV (1.8%), a wider cell (where the site was the same) by 0.03 eV (2.3%), and more held layers by 0.09 eV (7.4%), where the percentages are of those energies' mean size. Its outer atoms shift off their symmetric places, in patterns that lie within 0.02 eV a cell of one another. The film is taken to be this form of the crystal, though it may grow in another, or be amorphous.", "method": "Plane-wave PAW DFT in our DFT code. rev-vdW-DF2 made the structures and vibrations, from starts that learned potentials proposed, and r²SCAN+rVV10, optB88-vdW and RPBE are single points on those structures. optB88-vdW is close kin to rev-vdW-DF2, so their agreement shows little. RPBE has no dispersion, so it binds large fragments too weakly, to the slab and to each other. A star marks what is adsorbed. Energies are electronic, with no zero-point energy unless they say so. PET-MAD ran with D3 dispersion. The slab is Mo24Si60, with its lowest 48 atoms held, in a cell of 1.24 nm² by 27.5 Å, with a dipole correction. Its k-mesh is 2×2 shifted for structures and 3×3 for energies, which are extrapolated from a Gaussian smearing of 0.2 eV. Each energy had a search for lower electronic states. rev-vdW-DF2's also tested for a magnet, and the other methods have spin only where it found one. In a bond or a structure the slab's atoms are marked (s) and the layer's (l), and z is from the slab's highest atom under the layer alone. Atoms count as bonded within 1.22 times the sum of their covalent radii plus 0.1 Å, and hollows of different stacking aren't told apart. Wavenumbers are with the slab held still, so by the reduced mass the stretch of a bond to one of its atoms is too low, by up to about half where that atom is much the lighter. The layer is held still too, so the stretch of a heavy atom's bond to one of its light atoms can be several times too low. The layer serves as the surface. Its atoms stay near their places in the lowest arrangement found in which all touch the slab, and none of the slab's moves by over about 1.8 Å. Each energy is taken against that layer alone. Whatever the equation names is added to the whole layer. Whether such a layer would form, or last at a process's temperature, isn't tested here.", "the_layer_alone_in_rev-vdW-DF2": {"copies_by_their_bonds": {"Mo to 1 Si": 9, "Mo to 2 Mo and 5 Si": 6, "Mo to 1 Mo and 2 Si": 3, "Mo to 1 Mo and 3 Si": 3, "Mo to 2 Si": 3}, "contacts_of_bonding_length_between_copies": {"Mo–Mo": 73}}, "known_errors": ["Against 9 binding energies of H, O and small molecules on Ru, Rh and Ir, derived from measurements, the mean absolute error was 0.33 eV (29% of the mean size) in rev-vdW-DF2, 0.49 (43%) in r²SCAN+rVV10, 0.33 (29%) in optB88-vdW and 0.29 (25%) in RPBE. In rev-vdW-DF2, all of them were too strong. RPBE's error is mostly that of NH₃ and two alkanes, which it binds too weakly or not at all. In rev-vdW-DF2, 7 differences between them of over 0.2 eV (0.61 on average) were 25% off, and 100% had the right sign. So rev-vdW-DF2 missed our pass mark (0.2 eV and 25%, with differences under 50% off and 85% right in sign). Trends between faces are barely tested. No measured case had a halogen, a precursor or a large ligand, or was on Mo or a compound.", "In all 26 whole reactions that were checked against tabulated enthalpies (of metal halides, carbonyls and RuO₄), all four methods put the way from the gaseous precursor to the film too far uphill, by a mean 1.6 to 1.9 eV a molecule (47% to 57% of the mean size). Their spread doesn't show this error, and how it's shared among the steps is unknown.", "That check is of clean faces. Among spectators only two values were checked, water's binding among O on Ru and CO's barrier to burning among O on Rh (with 0.44 of a layer, against the measured 0.5), and the mean absolute error was 0.18 eV (20% of the mean size) in rev-vdW-DF2, 0.33 (37%) in r²SCAN+rVV10, 0.18 (21%) in optB88-vdW and 0.27 (30%) in RPBE. These are too few for a pass.", "A lower arrangement may exist. A fragment that is no step's reactant has seldom had such a start.", "Of 161 random states and tops on covered faces, a search twice as long from another seed found one lower by over 0.1 eV for 29 (18%), by 1.12 eV at most, and only a higher one for 25. It found one for 1 of the 2 that had none.", "In 14 random cases with no spin in the narrower cells, VASP's r²SCAN+rVV10 gave the saddles' heights over their two ends within 0.008 eV of this program's on average (1.0% of their mean size), and 0.04 eV at worst."], "search": "The learned potential PET-MAD relaxed 112 starts, and then 96 changes to the lowest. The starts brought the free molecule down onto the layer, and as that could bond its centre to the surface, 72 more were docked. Another learned potential relaxed the lowest again, with more starts. DFT relaxed 5 of the proposed structures.", "reaction": "MoO2Cl2(g) → MoO2Cl2*", "its_energy_eV": {"covered": {"rev-vdW-DF2": -7.0, "r²SCAN+rVV10": -7.7, "optB88-vdW": -6.91, "RPBE": -5.02, "range": "2.68 eV, 40% of their mean size (0.79 eV without RPBE)", "signs": "agree"}}, "in_rev-vdW-DF2": {"bonded": "Mo to 7 Mo; Cl to 1 Mo (×2); O to 2 Mo (×2)", "bonds_to_the_slab_Å": {"Mo1–Mo(l)": [2.66, 2.73, 2.82, 2.84, 2.96, 3.06, 3.1], "Cl2–Mo(l)": [2.51], "Cl3–Mo(l)": [2.37], "O4–Mo(l)": [1.97, 2.05], "O5–Mo(l)": [2.02, 2.03]}, "own_bonds_Å": {"Mo1–Cl2": 2.67, "Mo1–Cl3": 2.56, "Mo1–O4": 2.06, "Mo1–O5": 2.07}, "bader_charge_e": -2.25, "bader_charges_e": {"Mo1": 1.0, "Cl2": -0.58, "Cl3": -0.54, "O4": -1.02, "O5": -1.11}, "work_function_eV": {"the_layer_alone": 4.26, "with_it": 4.81}, "wavenumbers_cm-1": "84 95 103 138 150 179 198 236 288 376 414 440 456 484 549", "structure_Å": "Mo1 0.00 0.00 3.15; Cl2 -1.35 1.74 4.67; Cl3 0.81 -1.81 4.77; O4 -1.80 -0.84 3.68; O5 1.77 0.99 3.54; Mo(l) -2.02 -1.84 1.99; Mo(l) 0.62 -2.69 2.58; Mo(l) -2.57 0.79 2.69; Mo(l) 2.01 -1.20 1.18; Mo(l) -1.16 2.24 1.35; Mo(l) -0.46 -0.38 0.56; Mo(l) 1.17 2.43 2.26; Mo(l) 3.38 0.47 2.42"}, "notes": ["So that value says nothing of the layer's effect, and isn't given."], "doubts": ["Some of these results are doubtful; see the notes after them."], "notes_on_the_results": {"doubts": ["MoO2Cl2* moves distant atoms of the slab or the layer by up to 1.17 Å, so its energy may include a change of the face itself.", "In rev-vdW-DF2 3 of 5 starts of MoO2Cl2* didn't stay as they were. The lowest of those became MoO2Cl* + Cl*, 0.48 eV below the given state, which may be short-lived.", "On PET-MAD 62 of 112 starts of MoO2Cl2* broke up, so it may split as it lands. Its state is only the lowest that stayed whole."]}, "run_times": ["a search for a fragment's layers with the learned potential PET-MAD (112 atoms): 2,851 s on 16 vCPUs (AMD EPYC).", "anneals by molecular dynamics, and relaxations with a learned potential, and not DFT (108 atoms): 99 s on one shared H100.", "relaxations with a learned potential, and not DFT, 2 runs (108 to 113 atoms): 1 to 41 s each on one shared H100.", "rev-vdW-DF2 relaxation of a slab in our DFT code, 10 runs (108 to 113 atoms): 120 to 574 s each on 16 vCPUs (AMD EPYC, Intel Xeon).", "rev-vdW-DF2 single point on a slab in our DFT code, with a search for lower electronic states, 5 runs (108 to 113 atoms): 69 to 2,058 s each on 16 vCPUs (AMD EPYC, Intel Xeon).", "a search for a fragment's poses with the learned potential PET-MAD (113 atoms): 2,610 s on 16 vCPUs (AMD EPYC).", "r²SCAN+rVV10 single point on a slab in our DFT code, with a search for lower electronic states, 2 runs (108 to 113 atoms): 256 to 342 s each on 16 vCPUs (AMD EPYC, Intel Xeon).", "optB88-vdW single point on a slab in our DFT code, with a search for lower electronic states, 2 runs (108 to 113 atoms): 57 to 135 s each on 16 vCPUs (AMD EPYC, Intel Xeon).", "RPBE single point on a slab in our DFT code, with a search for lower electronic states, 2 runs (108 to 113 atoms): 79 to 173 s each on 16 vCPUs (Intel Xeon).", "rev-vdW-DF2 force constants of an adsorbate by finite differences in our DFT code (113 atoms): 726 s on 16 vCPUs (AMD EPYC)."]}